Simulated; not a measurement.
{"formula": "TiVFe", "space_group": "Cmcm", "property": "electric field gradients and quadrupole couplings", "method": {"name": "r²SCAN", "program": "dft", "known_error": "In our tests on 74 crystals, none a known magnet or with a U, 83 quadrupole couplings lay typically 10% from the measured ones, but small ones can be far off, and in four salts with nearly degenerate d orbitals Fe's Mössbauer splittings were mostly 1.6 to 3 times too large."}, "notes": ["The gradients are for atoms at rest. Vzz is the tensor's principal value of largest size. A coupling is the size of eQVzz/h, for the isotope's tabulated quadrupole moment Q (Stone, IAEA, INDC(NDS)-0833, 2021).", "The gradients are those of the magnetic state, whose order, uneven filling of the orbitals or slight distortion can give a site a gradient or an asymmetry that the structure's symmetry forbids. Where it makes a site's atoms differ, the largest is given. An NQR line leaves out the hyperfine field of that order, which would split it.", "The remaining notes are on the crystal's structure and ground state.", "r²SCAN puts the magnetic metals Cr, Fe and Co too low in energy beside many of their compounds, so one that has been made can seem unstable, most of all where that element is among its competing phases.", "r²SCAN can give a metal moments that are too large, or that the real one lacks, and can choose the wrong order."], "caution": "Some of these results are doubtful; see the notes after them.", "structure": {"cell": {"a": 4.191, "b": 9.153, "c": 4.18}, "sites": [["Ti", "4c", 0, 0.094, 0.25], ["V", "4c", 0, 0.4094, 0.25], ["Fe", "4c", 0, 0.7505, 0.25]], "relaxed_in": "r²SCAN", "starting_structure": "a calculated one from the Alexandria database"}, "values": {"sites": {"Ti": {"Vzz_1e21_V_per_m2": 1.44, "asymmetry": 0.99, "isotope": "49Ti", "quadrupole_coupling_size_MHz": 8.59, "highest_NQR_line_MHz": 1.65}, "V": {"Vzz_1e21_V_per_m2": 1.32, "asymmetry": 0.89, "Vzz_axis": "along b", "isotope": "51V", "quadrupole_coupling_size_MHz": 1.67, "highest_NQR_line_MHz": 0.326}, "Fe": {"Vzz_1e21_V_per_m2": -1.65, "asymmetry": 0.02}}}, "ground_state": {"method": "r²SCAN", "program": "dft", "energy_above_hull_meV_per_atom": 74, "magnetic_order": "antiferromagnetic"}, "notes_on_the_results": {"notes": ["By Löwdin's projections, V's d orbitals hold 3.96 electrons, and dxy + dx²−y² − (dxz + dyz)/2 − dz² is −0.01, with z along the axis of Vzz. These counts move charge from anions to cations, so they compare only between sites with like neighbours, and to about 0.03 electron. A positive imbalance makes Vzz more positive, but uneven p orbitals, which aren't counted, often outweigh it.", "At Ti and Fe, a coarser mesh of k-points may change the gradient by up to a quarter, or by 0.04 × 10²¹ V/m² where it is small.", "Where the asymmetry is near 1, Vzz's sign and axis say little.", "The remaining notes are on the crystal's structure and ground state.", "Another structure of this formula, one built by analogy with a form of ZrVFe, in space group Amm2, lies 35 meV per atom below the crystal."]}, "run_times": {"this_property": ["r²SCAN single point with electric field gradients, 2 runs (12 atoms, spin-polarised): 67 s (576 k-points) and 76 s (1,100 k-points) on 16 vCPUs (Intel Xeon).", "r²SCAN single point (12 atoms, 576 k-points, spin-polarised): 76 s on 16 vCPUs (Intel Xeon).", "Together these used 58 vCPU-minutes."]}}